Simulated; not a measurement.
{"formula": "B4C", "space_group": "R-3m", "property": "the gap, split-off energies, and Rashba and valley splittings of an insulator", "method": {"name": "a study of the band edges with spin–orbit coupling, starting from the crystal as relaxed in r²SCAN", "program": "dft", "settings": {"functional": "r2SCAN"}, "run_in": "r²SCAN with spin–orbit coupling", "as_run": ["The DFT code calculated the crystal again in r²SCAN with spin–orbit coupling, self-consistently and with no atom moved."], "in_general": "The DFT code finds the band edges self-consistently with spin–orbit coupling, on the ground state's structure. A Rashba or other linear coefficient is half the slope at which the spins' branches part, from where time reversal joins them. In r²SCAN, split-off energies lie typically 5% under the measurements in Carrier and Wei (arXiv:cond-mat/0403409). One giant Rashba splitting matches Sakano's photoemission (arXiv:1205.3005). The gaps are too narrow. The DFT code gives the levels and spins. Our own scripts take their differences and slopes, and take the crystal field out of a split-off energy by Hopfield's model.", "caveats": ["This is the ideal B₁₂(CCC) structure that was first published. Real boron carbide has mostly B₁₁C icosahedra and C–B–C chains, and a model of that is calculated apart."]}, "notes": ["The DFT code calculated the crystal again in r²SCAN with spin–orbit coupling, self-consistently and with no atom moved.", "The crystal has an inversion, which with time reversal keeps every level twofold, so no band's spins are split."], "structure": {"cell": {"a": 5.632, "c": 12.076}, "sites": [["B", "18h", 0.1079, 0.8921, 0.3861], ["B", "18h", 0.166, 0.834, 0.1404], ["C", "3a", 0, 0, 0], ["C", "6c", 0, 0, 0.1098]], "relaxed_in": "r²SCAN", "starting_structure": "a calculated one from the Materials Project"}, "values": {"band_gap_with_spin–orbit_coupling_in_r²SCAN_in_eV": 1.79, "split-off_energy_of_the_valence_edge_in_r²SCAN_in_eV": null, "spin_splitting_at_the_valence_edge_in_r²SCAN_in_meV": 0, "linear_coefficient_of_the_valence_edge's_spin_splitting_in_r²SCAN_in_eV_Å": 0, "share_of_Rashba's_pattern_in_the_valence_edge's_spins_in_r²SCAN_in_%": 0, "share_of_the_valence_edge's_spins_on_one_axis_in_r²SCAN_in_%": null, "overall_share_of_the_valence_edge's_spins_on_one_axis_in_r²SCAN_in_%": null, "split-off_energy_of_the_conduction_edge_in_r²SCAN_in_eV": null, "spin_splitting_at_the_conduction_edge_in_r²SCAN_in_meV": 0, "linear_coefficient_of_the_conduction_edge's_spin_splitting_in_r²SCAN_in_eV_Å": 0, "share_of_Rashba's_pattern_in_the_conduction_edge's_spins_in_r²SCAN_in_%": 0, "share_of_the_conduction_edge's_spins_on_one_axis_in_r²SCAN_in_%": null, "overall_share_of_the_conduction_edge's_spins_on_one_axis_in_r²SCAN_in_%": null, "valley_splitting_of_the_valence_edge_in_r²SCAN_in_meV": 0}, "notes_on_the_results": {"notes": ["Band gap with the coupling: 1.79 eV, indirect, from a point near k = (0.33, 0, 0.29) to a point near k = (0.54, 0, 0.2), against 1.79 eV without it. Here k is in the reciprocal axes of the conventional cell.", "Without the coupling, neither edge is a threefold level that lies clear of the other bands, so no split-off energy is given."]}, "run_times": {"this_calculation": ["r²SCAN+SOC single point with band energies (15 atoms, 80 k-points, with a search for the band edges over many further k-points): 28 s on 16 vCPUs (Intel Xeon)."]}}